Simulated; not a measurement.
{"material": "amorphous Si₉₄Mg₆ oxide", "nominal_atomic_percent": {"Mg": 2.04, "O": 65.99, "Si": 31.97}, "how_its_cells_were_made": "The learned potential PET-MAD-S 1.6 cooled 6 melts of about 100 atoms (starting temperature 4000 to 4500 K) at 88 to 99 K/ps, with its pressure corrected to DFT's, to 45% of their starting temperature, and then to 300 K in a few ps. VASP, in r²SCAN+rVV10 without spin, then relaxed each glass's atoms and volume at 0 K. Springs kept the hot anions from pairing. So fast a quench leaves more disorder than a real glass has, and the composition may really crystallise or unmix.", "cell": "Number 6 of 6. One cell's values scatter about the glass's.", "atoms_in_the_cell": {"Mg": 2, "O": 66, "Si": 32}, "structure": {"method": "A learned potential's quench, last relaxed in r²SCAN+rVV10 by our DFT code.", "cubic_cell_side_angstrom": 11.611, "positions_angstrom": {"Mg": [[7.26, 1.87, 8.7], [2.28, 2.53, 2.87]], "O": [[1.72, 10.55, 2.83], [3.71, 11.11, 4.34], [1.0, 2.82, 1.07], [7.24, 7.04, 3.34], [2.9, 1.79, 8.31], [2.67, 9.89, 7.79], [6.91, 10.92, 2.32], [8.57, 2.8, 7.74], [8.14, 1.18, 3.68], [1.34, 4.3, 5.36], [5.77, 5.11, 4.31], [5.04, 10.1, 9.19], [11.22, 4.27, 11.0], [9.23, 8.43, 2.62], [10.48, 1.74, 11.31], [3.37, 5.98, 5.81], [0.35, 8.74, 10.04], [8.78, 11.47, 0.57], [3.51, 3.75, 4.18], [8.18, 3.72, 3.1], [4.25, 6.37, 0.22], [7.7, 7.38, 0.69], [4.42, 7.96, 7.56], [6.23, 11.56, 4.84], [8.49, 6.78, 9.78], [4.95, 10.37, 6.63], [10.52, 10.95, 10.31], [0.86, 3.45, 8.84], [8.36, 0.92, 9.86], [10.73, 4.64, 3.87], [5.36, 7.57, 5.18], [4.32, 1.28, 6.13], [0.51, 8.66, 6.86], [4.7, 6.94, 2.75], [0.76, 6.12, 9.39], [11.42, 6.32, 5.86], [0.06, 9.88, 0.84], [2.76, 7.73, 10.18], [9.69, 8.61, 11.24], [8.42, 10.24, 4.41], [2.8, 3.42, 10.64], [3.32, 1.92, 1.36], [10.19, 3.44, 1.63], [0.8, 6.88, 0.24], [10.22, 4.95, 8.69], [7.13, 1.76, 1.34], [5.51, 2.31, 8.26], [2.38, 5.93, 2.12], [1.67, 1.29, 4.09], [0.69, 8.07, 2.65], [10.0, 8.39, 5.21], [8.42, 5.47, 7.31], [4.92, 8.9, 11.43], [2.82, 8.46, 5.58], [7.24, 9.05, 10.26], [4.64, 4.44, 2.0], [3.63, 3.67, 6.81], [10.49, 3.91, 6.3], [5.88, 2.61, 3.48], [1.42, 10.69, 5.5], [9.27, 5.87, 2.1], [6.21, 11.22, 11.4], [2.77, 8.31, 1.11], [10.87, 10.17, 3.41], [10.01, 7.55, 7.74], [1.66, 1.35, 10.6]], "Si": [[5.01, 3.94, 3.5], [1.6, 7.27, 1.6], [8.27, 7.98, 10.9], [0.07, 4.67, 9.53], [0.44, 9.7, 2.4], [8.34, 7.18, 2.17], [4.27, 9.58, 7.86], [2.06, 2.49, 9.47], [9.63, 9.3, 3.93], [11.42, 4.8, 5.32], [11.12, 3.01, 0.42], [2.1, 11.39, 4.18], [4.0, 7.46, 6.05], [9.2, 6.36, 8.42], [2.35, 2.29, 0.19], [7.37, 2.34, 2.85], [3.99, 5.89, 1.74], [7.42, 11.34, 3.81], [10.97, 9.59, 11.02], [9.32, 4.07, 7.38], [1.17, 7.38, 10.34], [5.79, 6.69, 3.91], [2.95, 4.44, 5.6], [5.87, 9.87, 10.56], [7.23, 0.15, 0.95], [4.78, 11.49, 5.48], [9.6, 4.43, 2.72], [3.72, 7.87, 11.48], [10.9, 7.75, 6.38], [1.84, 9.46, 6.43], [4.19, 2.25, 7.42], [9.51, 0.51, 10.84]]}}, "density": {"method": "The volume that VASP's r²SCAN+rVV10 gave after the learned potential's quench.", "known_error": "It was 4% from the measured density (root mean square) in 45 oxide glasses and dense films.", "g_per_cm3": 2.13}, "thermal_conductivity": {"method": "Calculated by the harmonic theory of Allen and Feldman, in r²SCAN+rVV10 without spin, by our plane-wave PAW DFT code. That relaxed the cell's atoms again at its volume, to 0.003 eV/Å, and found its force constants by perturbation theory, at 500 eV and Γ. They were interpolated to 4×4×4 wavevectors, with the long-ranged forces of the Born charges. A mode's diffusivity sums its couplings to the others by the heat flux, and we gave that sum's delta function a Gaussian's standard deviation of 1.5 meV, which is four spacings of the lower half of the modes. The modes have Bose–Einstein statistics, and the structure is frozen at every temperature. Anharmonicity, the long free paths of sound waves, any electrons' heat and a film's interfaces are left out.", "known_error": "It usually reads low, and it failed its check on films. For about 55 bulk oxide glasses at room temperature, it gave a median 0.8 of the measured value, and 0.65 to 1.1 for eight in ten. About a quarter of those were measured as diffusivities, which we multiplied by our own heat capacities. For 19 oxide and nitride films the median was 0.8 too, but that range was 0.5 to 1.6, and it predicted the changes between one laboratory's films no better than assuming none. In–Zn and In–Ga–Zn oxides read 0.45 to 0.75, and no oxide of Hf or Zr could be checked. Other temperatures are nearly unchecked, and the cold values can be much lower still, as Si₃N₄'s was at 100 K.", "at_300_k_w_per_m_k": 0.858, "along_x_y_and_z_at_300_k_w_per_m_k": [0.969, 0.809, 0.796], "by_temperature_w_per_m_k": {"100 K": 0.431, "150 K": 0.596, "200 K": 0.711, "250 K": 0.795, "300 K": 0.858, "400 K": 0.943, "500 K": 0.996, "600 K": 1.03}}, "dielectric_response": {"method": "Perturbation theory in r²SCAN+rVV10 by our DFT code, on a shifted 2×2×2 mesh, with the ions' part from the harmonic modes at Γ. One soft mode can dominate that part in a cell.", "known_error": "These weren't themselves checked against measurements. In 356 oxide cells both constants were a median 2% above those of a method in VASP, whose static constant erred by about 25% against measured oxides. That one was 1.6 to 1.8 times too high for five of nine films with much La or Zr, and only 0.4 to 0.6 of the four highest measured constants, those of Nb₂O₅, SrTa₂O₆, LaLuO₃ and a bismuth borate.", "electronic_dielectric_constant": 2.1, "static_dielectric_constant": 3.76, "mean_born_charges_e": {"Mg": 1.95, "O": -1.57, "Si": 3.12}}, "run_times": ["r²SCAN+rVV10 relaxation, perturbation theory with a field and Allen–Feldman sums in our DFT code (100 atoms): 464 s on 16 vCPUs (AMD EPYC)."]}